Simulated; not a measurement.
{"material": "amorphous Mg₀.₈Ti₀.₂O₀.₈₇N₀.₂₂ on GaSb", "family": "amorphous insulators on silicon, germanium and other cubic channels", "design": {"channel": "GaSb", "host": "Mg", "guest": "Ti", "share": 0.2, "nitrogen": 0.2}, "what": "one periodic stack of amorphous Mg₀.₈Ti₀.₂O₀.₈₇N₀.₂₂ and GaSb(001), with two interfaces", "formula": "Ga48Mg73Ti18N22O88Sb40", "method": "A stack is periodic, with two abrupt interfaces on GaSb(001), and has no native oxide, interlayer, hydrogen or fixed charge. Both of the channel's faces end in Ga. The insulator has just enough extra anions to take the electrons of the faces' cut bonds. The insulator was melted and quenched between the faces by the learned potential PET-MAD, with every mass set to 25 u, under restraints that keep the channel whole, its back bonds free of anions, the anions apart and the film unpolarised. Then r²SCAN relaxed it for up to about eight steps at one k-point, with the channel's inner planes held, and lined up the two sides by the potentials at their atoms. The insulator's edges are medians over 6 cells of the glass alone, which PET-MAD quenched and r²SCAN relaxed. They are from PBE0 with 1/ε∞ of exact exchange, in one snapshot of PET-MAD's zero-point and 300 K vibrations. The channel's edges are HSE06's at r²SCAN's lattice, with the valence edge raised as spin–orbit coupling raises r²SCAN's. The code is our DFT code, but for the channel's lattice and spin–orbit shift and the glass's ε∞, which are VASP's.", "check_against_measurements": {"summary": "This method failed its check, against internal photoemission from one group on 12 channels and photoemission from seven groups on silicon. Between channels, a change in the insulator's conduction edge over the channel's valence edge was 0.68 eV off (root mean square), where 0.5 was allowed and predicting no change gives 0.70. A change of insulator was 0.69 eV off for electrons, against 0.64, and 0.87 for holes, against 0.92. Without silica, both were about twice as far off as predicting no change. Against internal photoemission, the conduction edges of insulators other than silica lay 0.5 eV too low on silicon, on average, and 0.5 eV too high on germanium. Barriers for holes were 0.7 eV too high on average, and Al₂O₃'s and HfO₂'s on silicon 0.9 to 2.3 eV too high. Nine of the alloy channels weren't compared, SiGe among them. The channel's gap, which the barrier for electrons subtracts, is unchecked, as are the density, the permittivity and the bonds.", "properties": {}}, "caveats": ["The potential feels no long-range field, and it sets where the ions near the interface end up, and so the interface's dipole. Melting eight pairs again in r²SCAN moved their mean barriers by up to 0.7 eV, and the standard errors leave that out.", "A stack has a gap if r²SCAN gives it over 0.3 eV at its one k-point. The others are averaged in, and the mean is unsound if they are the majority.", "By our own rule, a cell is partly crystallised if its cations' strongest Bragg peak is over half a perfect crystal's. Glassy ones have 0.15 to 0.4 of it, and some lie between.", "The hybrid's gaps of these glasses can miss those of real films by about 2 eV either way. Silica's is 9.9 eV against a measured 8.9 (Afanas'ev and Stesmans, 2000)."], "this_stack": {"electron_barrier_ev": 1.969, "hole_barrier_ev": 2.348, "r2scan_gap_at_one_k_point_ev": 0.981}, "mean_of_all_stacks": {"electron_barrier_ev": 1.686, "hole_barrier_ev": 2.619, "percent_with_a_gap": 100.0}, "partly_crystallised": false, "strongest_bragg_peak_of_the_cations": 0.197, "mean_atom_of_the_channel_faces": {"bonds_to_insulator_anions": 1.875, "bonds_to_insulator_cations": 0.5, "bonds_along_the_face": 0.0, "share_with_under_four_bonds": 0.188}, "largest_force_left_ev_angstrom": 0.069, "quench_ps": 13.8, "structure_from_learned_potential": {"lattice_angstrom": [[12.272, 0.0, 0.0], [0.0, 12.272, 0.0], [0.0, 0.0, 34.428]], "sites_fractional": [["Ga", 0.0331, 0.074, 0.455], ["Ga", 0.2483, 0.2617, 0.4369], ["Ga", 0.0096, 0.5438, 0.4497], ["Ga", 0.2117, 0.7048, 0.4352], ["Ga", 0.4888, 0.0388, 0.4555], ["Ga", 0.6718, 0.225, 0.4611], ["Ga", 0.4739, 0.435, 0.4502], ["Ga", 0.7238, 0.7359, 0.4309], ["Sb", 0.1058, 0.3864, 0.4007], ["Sb", 0.3689, 0.1216, 0.3982], ["Sb", 0.1168, 0.8846, 0.408], ["Sb", 0.3861, 0.6137, 0.4049], ["Sb", 0.6203, 0.3594, 0.4015], ["Sb", 0.8648, 0.1345, 0.4085], ["Sb", 0.6109, 0.8957, 0.4037], ["Sb", 0.8786, 0.6292, 0.3967], ["Ga", 0.9907, 0.2463, 0.3585], ["Ga", 0.244, 0.9909, 0.3572], ["Ga", 0.0072, 0.7598, 0.3561], ["Ga", 0.2489, 0.5, 0.3581], ["Ga", 0.4956, 0.2451, 0.3551], ["Ga", 0.7559, 0.0028, 0.3591], ["Ga", 0.4998, 0.7524, 0.3584], ["Ga", 0.7474, 0.4941, 0.3568], ["Sb", 0.125, 0.125, 0.3119], ["Sb", 0.375, 0.375, 0.3119], ["Sb", 0.125, 0.625, 0.3119], ["Sb", 0.375, 0.875, 0.3119], ["Sb", 0.625, 0.125, 0.3119], ["Sb", 0.875, 0.375, 0.3119], ["Sb", 0.625, 0.625, 0.3119], ["Sb", 0.875, 0.875, 0.3119], ["Ga", 0.0, 0.0, 0.2673], ["Ga", 0.25, 0.25, 0.2673], ["Ga", 0.0, 0.5, 0.2673], ["Ga", 0.25, 0.75, 0.2673], ["Ga", 0.5, 0.0, 0.2673], ["Ga", 0.75, 0.25, 0.2673], ["Ga", 0.5, 0.5, 0.2673], ["Ga", 0.75, 0.75, 0.2673], ["Sb", 0.125, 0.375, 0.2228], ["Sb", 0.375, 0.125, 0.2228], ["Sb", 0.125, 0.875, 0.2228], ["Sb", 0.375, 0.625, 0.2228], ["Sb", 0.625, 0.375, 0.2228], ["Sb", 0.875, 0.125, 0.2228], ["Sb", 0.625, 0.875, 0.2228], ["Sb", 0.875, 0.625, 0.2228], ["Ga", 0.0, 0.25, 0.1782], ["Ga", 0.25, 0.0, 0.1782], ["Ga", 0.0, 0.75, 0.1782], ["Ga", 0.25, 0.5, 0.1782], ["Ga", 0.5, 0.25, 0.1782], ["Ga", 0.75, 0.0, 0.1782], ["Ga", 0.5, 0.75, 0.1782], ["Ga", 0.75, 0.5, 0.1782], ["Sb", 0.125, 0.125, 0.1337], ["Sb", 0.375, 0.375, 0.1337], ["Sb", 0.125, 0.625, 0.1337], ["Sb", 0.375, 0.875, 0.1337], ["Sb", 0.625, 0.125, 0.1337], ["Sb", 0.875, 0.375, 0.1337], ["Sb", 0.625, 0.625, 0.1337], ["Sb", 0.875, 0.875, 0.1337], ["Ga", 0.9996, 0.0027, 0.0915], ["Ga", 0.2508, 0.251, 0.0864], ["Ga", 0.999, 0.5009, 0.0857], ["Ga", 0.2537, 0.747, 0.0901], ["Ga", 0.5016, 0.999, 0.0866], ["Ga", 0.7496, 0.2515, 0.09], ["Ga", 0.4965, 0.504, 0.091], ["Ga", 0.7539, 0.7472, 0.0878], ["Sb", 0.1376, 0.3868, 0.0387], ["Sb", 0.384, 0.1306, 0.0411], ["Sb", 0.1258, 0.8757, 0.0502], ["Sb", 0.3791, 0.627, 0.0444], ["Sb", 0.6252, 0.384, 0.0487], ["Sb", 0.878, 0.127, 0.0462], ["Sb", 0.6309, 0.8692, 0.0413], ["Sb", 0.8789, 0.6319, 0.0388], ["Ga", 0.0247, 0.2337, 0.0031], ["Ga", 0.2313, 0.013, 0.0059], ["Ga", 0.0115, 0.7737, 0.9974], ["Ga", 0.3042, 0.4797, 0.9922], ["Ga", 0.4968, 0.2845, 0.0001], ["Ga", 0.8001, 0.961, 0.0051], ["Ga", 0.513, 0.735, 0.995], ["Ga", 0.7062, 0.5362, 0.0024], ["Mg", 0.7486, 0.115, 0.8476], ["O", 0.5529, 0.4117, 0.907], ["Mg", 0.5709, 0.8467, 0.9182], ["N", 0.7856, 0.026, 0.549], ["O", 0.7272, 0.1794, 0.9017], ["Ti", 0.9227, 0.9654, 0.5403], ["Mg", 0.7186, 0.4049, 0.7847], ["O", 0.1808, 0.277, 0.5564], ["O", 0.855, 0.3859, 0.7545], ["O", 0.0356, 0.7447, 0.7182], ["Mg", 0.9003, 0.6734, 0.7046], ["Mg", 0.5008, 0.0071, 0.8605], ["O", 0.7049, 0.6618, 0.4744], ["Mg", 0.826, 0.6644, 0.5123], ["N", 0.4509, 0.8121, 0.6388], ["O", 0.4235, 0.2118, 0.878], ["O", 0.1183, 0.1129, 0.9954], ["O", 0.0879, 0.7022, 0.5625], ["O", 0.0344, 0.2095, 0.7637], ["O", 0.6242, 0.4136, 0.6403], ["Mg", 0.2931, 0.348, 0.8006], ["Mg", 0.9746, 0.9596, 0.8625], ["Mg", 0.1133, 0.5843, 0.9392], ["N", 0.3481, 0.3515, 0.4663], ["N", 0.3559, 0.762, 0.8084], ["O", 0.1092, 0.3276, 0.686], ["Ti", 0.291, 0.3712, 0.5704], ["Mg", 0.7132, 0.7444, 0.7414], ["O", 0.5496, 0.4654, 0.4967], ["O", 0.8137, 0.9786, 0.868], ["O", 0.767, 0.4603, 0.96], ["O", 0.4223, 0.2624, 0.7914], ["O", 0.2288, 0.5572, 0.6972], ["Mg", 0.0121, 0.0983, 0.7207], ["O", 0.2451, 0.5089, 0.5384], ["O", 0.7627, 0.0329, 0.9572], ["O", 0.8932, 0.8612, 0.9801], ["Mg", 0.7479, 0.7529, 0.6518], ["Mg", 0.0851, 0.0297, 0.6266], ["O", 0.2711, 0.4866, 0.8284], ["O", 0.0275, 0.6167, 0.8155], ["Mg", 0.4847, 0.5284, 0.94], ["Mg", 0.5509, 0.9022, 0.6049], ["O", 0.2851, 0.8194, 0.7103], ["Mg", 0.7961, 0.4969, 0.7193], ["Mg", 0.9727, 0.6832, 0.8635], ["Mg", 0.7458, 0.3558, 0.6049], ["Mg", 0.0152, 0.7275, 0.7752], ["Mg", 0.093, 0.5896, 0.5242], ["Ti", 0.6378, 0.3647, 0.5338], ["N", 0.7311, 0.4606, 0.5566], ["Mg", 0.1751, 0.7052, 0.6944], ["Mg", 0.9749, 0.8858, 0.7063], ["O", 0.7361, 0.106, 0.7483], ["O", 0.607, 0.619, 0.9693], ["Mg", 0.2927, 0.8308, 0.6151], ["Mg", 0.5981, 0.3482, 0.6905], ["Mg", 0.7991, 0.957, 0.7529], ["Ti", 0.7566, 0.6216, 0.8256], ["N", 0.4344, 0.7941, 0.9523], ["Mg", 0.6158, 0.0872, 0.5453], ["O", 0.0541, 0.0555, 0.8318], ["O", 0.3704, 0.9031, 0.5679], ["O", 0.5945, 0.1019, 0.8286], ["Mg", 0.2255, 0.9664, 0.6921], ["O", 0.0662, 0.997, 0.6823], ["O", 0.3378, 0.0107, 0.8697], ["O", 0.0879, 0.4323, 0.7765], ["Mg", 0.5586, 0.4939, 0.8589], ["O", 0.7659, 0.1229, 0.6377], ["O", 0.9692, 0.9477, 0.5944], ["Ti", 0.4701, 0.6654, 0.6267], ["Mg", 0.2706, 0.8545, 0.7662], ["O", 0.9421, 0.5442, 0.5016], ["N", 0.8659, 0.6545, 0.6185], ["O", 0.1453, 0.7467, 0.6386], ["O", 0.4144, 0.5153, 0.7602], ["Mg", 0.8615, 0.4099, 0.5205], ["Mg", 0.6006, 0.0557, 0.7727], ["O", 0.6421, 0.6581, 0.7935], ["N", 0.0824, 0.5105, 0.6132], ["O", 0.5257, 0.0588, 0.5987], ["O", 0.6903, 0.7021, 0.5477], ["N", 0.1453, 0.6029, 0.4674], ["Mg", 0.718, 0.8587, 0.8483], ["O", 0.9316, 0.522, 0.6862], ["O", 0.5435, 0.7509, 0.7366], ["O", 0.462, 0.5977, 0.676], ["O", 0.6751, 0.5973, 0.8697], ["Mg", 0.5346, 0.7954, 0.7927], ["O", 0.8304, 0.7408, 0.8411], ["O", 0.2731, 0.3781, 0.9006], ["N", 0.9885, 0.0691, 0.5073], ["O", 0.2224, 0.98, 0.9502], ["O", 0.2261, 0.0158, 0.7527], ["Mg", 0.8729, 0.1315, 0.9274], ["Mg", 0.2549, 0.4798, 0.482], ["N", 0.7459, 0.296, 0.5005], ["N", 0.2932, 0.5739, 0.9448], ["O", 0.1821, 0.1783, 0.905], ["Mg", 0.0712, 0.2038, 0.8208], ["O", 0.8318, 0.2347, 0.8207], ["Ti", 0.1091, 0.3266, 0.7409], ["O", 0.4264, 0.5839, 0.8783], ["N", 0.1278, 0.739, 0.9619], ["Mg", 0.192, 0.796, 0.8424], ["O", 0.496, 0.5621, 0.5842], ["O", 0.7203, 0.8715, 0.6085], ["Mg", 0.5229, 0.2478, 0.8332], ["N", 0.4343, 0.3355, 0.5567], ["Ti", 0.9377, 0.5243, 0.6333], ["Mg", 0.5529, 0.5923, 0.7502], ["Mg", 0.4156, 0.7443, 0.8628], ["O", 0.244, 0.2856, 0.7496], ["O", 0.8978, 0.3715, 0.6223], ["O", 0.5259, 0.0038, 0.9189], ["Ti", 0.7286, 0.8468, 0.5543], ["Ti", 0.881, 0.3554, 0.8473], ["Mg", 0.368, 0.4901, 0.705], ["Ti", 0.2906, 0.1509, 0.8686], ["Mg", 0.6212, 0.1632, 0.6219], ["O", 0.6731, 0.8988, 0.7854], ["O", 0.7194, 0.8078, 0.9154], ["O", 0.4606, 0.0942, 0.7405], ["Ti", 0.8924, 0.4715, 0.9306], ["N", 0.8724, 0.8181, 0.5344], ["Mg", 0.3164, 0.1452, 0.7698], ["O", 0.9593, 0.294, 0.5387], ["Mg", 0.5875, 0.6203, 0.5114], ["N", 0.5805, 0.2201, 0.9599], ["O", 0.8939, 0.6079, 0.9118], ["O", 0.8611, 0.6414, 0.7607], ["N", 0.3016, 0.3834, 0.6249], ["O", 0.5858, 0.9063, 0.542], ["Mg", 0.6821, 0.3345, 0.9254], ["Mg", 0.2192, 0.2444, 0.6474], ["N", 0.9952, 0.0036, 0.9222], ["O", 0.5884, 0.3879, 0.8173], ["Mg", 0.5007, 0.379, 0.7646], ["Mg", 0.0871, 0.2069, 0.5184], ["Mg", 0.9592, 0.7704, 0.5879], ["Mg", 0.8373, 0.9067, 0.9257], ["Mg", 0.8633, 0.2264, 0.7589], ["O", 0.8365, 0.3636, 0.8989], ["O", 0.0329, 0.4461, 0.9433], ["O", 0.1285, 0.8307, 0.7923], ["N", 0.8296, 0.4788, 0.8255], ["N", 0.4151, 0.3917, 0.9745], ["Mg", 0.4304, 0.2582, 0.506], ["O", 0.2351, 0.2041, 0.8236], ["Ti", 0.2849, 0.5159, 0.8848], ["Mg", 0.1752, 0.4591, 0.6589], ["Mg", 0.3707, 0.0449, 0.6132], ["Ti", 0.162, 0.6424, 0.603], ["Mg", 0.3607, 0.9395, 0.923], ["Ti", 0.1011, 0.0916, 0.9402], ["Ti", 0.2872, 0.7258, 0.9472], ["Mg", 0.7091, 0.5976, 0.5898], ["O", 0.5916, 0.1908, 0.6786], ["O", 0.5454, 0.8476, 0.8586], ["O", 0.9553, 0.9778, 0.753], ["Mg", 0.3309, 0.6041, 0.7944], ["Mg", 0.6227, 0.5572, 0.6723], ["O", 0.0357, 0.3446, 0.854], ["O", 0.4491, 0.7091, 0.5186], ["Mg", 0.0894, 0.982, 0.7845], ["O", 0.4155, 0.9346, 0.4833], ["Mg", 0.752, 0.1377, 0.6923], ["Mg", 0.9672, 0.2689, 0.6607], ["Mg", 0.8177, 0.0056, 0.6093], ["O", 0.2377, 0.9755, 0.6313], ["O", 0.8974, 0.1942, 0.7025], ["Mg", 0.9412, 0.5097, 0.7797], ["Mg", 0.4811, 0.413, 0.6079], ["O", 0.9991, 0.2212, 0.9477], ["Mg", 0.1087, 0.4911, 0.8312], ["O", 0.0516, 0.8186, 0.873], ["O", 0.3129, 0.6706, 0.5981], ["Ti", 0.6337, 0.1039, 0.9361], ["Ti", 0.4503, 0.1825, 0.6981], ["Mg", 0.109, 0.3288, 0.9093], ["Mg", 0.1115, 0.8639, 0.9223], ["Mg", 0.3735, 0.6016, 0.5516], ["O", 0.0733, 0.1945, 0.6249], ["O", 0.6541, 0.2485, 0.5744], ["N", 0.5567, 0.1447, 0.4878], ["O", 0.1477, 0.1784, 0.4662], ["O", 0.8139, 0.8438, 0.7056], ["O", 0.4431, 0.33, 0.708], ["O", 0.2774, 0.7937, 0.8974], ["Mg", 0.7319, 0.6539, 0.9181], ["Ti", 0.4456, 0.8584, 0.5264], ["O", 0.7389, 0.6405, 0.6962], ["Mg", 0.4342, 0.7717, 0.697], ["O", 0.3459, 0.1443, 0.663], ["Mg", 0.852, 0.1778, 0.5239], ["Mg", 0.4268, 0.3168, 0.9209], ["O", 0.1433, 0.5685, 0.8833], ["O", 0.6244, 0.6673, 0.6304], ["Mg", 0.0399, 0.3207, 0.5875], ["N", 0.6359, 0.4526, 0.7323]]}, "structure_after_r2scan": {"lattice_angstrom": [[12.272, 0.0, 0.0], [0.0, 12.272, 0.0], [0.0, 0.0, 34.428]], "sites_fractional": [["Ga", 0.0289, 0.065, 0.4532], ["Ga", 0.241, 0.257, 0.4361], ["Ga", 0.0059, 0.5415, 0.449], ["Ga", 0.2097, 0.7032, 0.4364], ["Ga", 0.4839, 0.0324, 0.4537], ["Ga", 0.6648, 0.2207, 0.4595], ["Ga", 0.4656, 0.4317, 0.4487], ["Ga", 0.7266, 0.7361, 0.4321], ["Sb", 0.1015, 0.3848, 0.4003], ["Sb", 0.3648, 0.1206, 0.3975], ["Sb", 0.1166, 0.8825, 0.4081], ["Sb", 0.3833, 0.6146, 0.4051], ["Sb", 0.6143, 0.3568, 0.4012], ["Sb", 0.863, 0.1339, 0.408], ["Sb", 0.6115, 0.8943, 0.4045], ["Sb", 0.8772, 0.6296, 0.3964], ["Ga", 0.9884, 0.2446, 0.3578], ["Ga", 0.2425, 0.989, 0.3567], ["Ga", 0.0068, 0.7596, 0.356], ["Ga", 0.2474, 0.4993, 0.3582], ["Ga", 0.4932, 0.2426, 0.3545], ["Ga", 0.7552, 0.0023, 0.359], ["Ga", 0.4997, 0.7519, 0.3586], ["Ga", 0.7451, 0.4916, 0.3575], ["Sb", 0.125, 0.125, 0.3119], ["Sb", 0.375, 0.375, 0.3119], ["Sb", 0.125, 0.625, 0.3119], ["Sb", 0.375, 0.875, 0.3119], ["Sb", 0.625, 0.125, 0.3119], ["Sb", 0.875, 0.375, 0.3119], ["Sb", 0.625, 0.625, 0.3119], ["Sb", 0.875, 0.875, 0.3119], ["Ga", 0.0, 0.0, 0.2673], ["Ga", 0.25, 0.25, 0.2673], ["Ga", 0.0, 0.5, 0.2673], ["Ga", 0.25, 0.75, 0.2673], ["Ga", 0.5, 0.0, 0.2673], ["Ga", 0.75, 0.25, 0.2673], ["Ga", 0.5, 0.5, 0.2673], ["Ga", 0.75, 0.75, 0.2673], ["Sb", 0.125, 0.375, 0.2228], ["Sb", 0.375, 0.125, 0.2228], ["Sb", 0.125, 0.875, 0.2228], ["Sb", 0.375, 0.625, 0.2228], ["Sb", 0.625, 0.375, 0.2228], ["Sb", 0.875, 0.125, 0.2228], ["Sb", 0.625, 0.875, 0.2228], ["Sb", 0.875, 0.625, 0.2228], ["Ga", 0.0, 0.25, 0.1782], ["Ga", 0.25, 0.0, 0.1782], ["Ga", 0.0, 0.75, 0.1782], ["Ga", 0.25, 0.5, 0.1782], ["Ga", 0.5, 0.25, 0.1782], ["Ga", 0.75, 0.0, 0.1782], ["Ga", 0.5, 0.75, 0.1782], ["Ga", 0.75, 0.5, 0.1782], ["Sb", 0.125, 0.125, 0.1337], ["Sb", 0.375, 0.375, 0.1337], ["Sb", 0.125, 0.625, 0.1337], ["Sb", 0.375, 0.875, 0.1337], ["Sb", 0.625, 0.125, 0.1337], ["Sb", 0.875, 0.375, 0.1337], ["Sb", 0.625, 0.625, 0.1337], ["Sb", 0.875, 0.875, 0.1337], ["Ga", 1.0, 0.0033, 0.0912], ["Ga", 0.2506, 0.2504, 0.0862], ["Ga", 0.9996, 0.4997, 0.0851], ["Ga", 0.2539, 0.7466, 0.0898], ["Ga", 0.5018, 0.999, 0.0864], ["Ga", 0.7504, 0.2514, 0.0897], ["Ga", 0.4973, 0.5033, 0.091], ["Ga", 0.7538, 0.7471, 0.0876], ["Sb", 0.138, 0.3852, 0.0373], ["Sb", 0.3841, 0.1305, 0.0403], ["Sb", 0.1254, 0.875, 0.0496], ["Sb", 0.3784, 0.6243, 0.0436], ["Sb", 0.625, 0.3831, 0.0482], ["Sb", 0.8774, 0.1263, 0.0452], ["Sb", 0.6295, 0.8679, 0.0406], ["Sb", 0.878, 0.6305, 0.0384], ["Ga", 0.024, 0.2309, 0.0021], ["Ga", 0.2305, 0.0125, 0.0052], ["Ga", 0.0097, 0.7725, 0.9973], ["Ga", 0.3037, 0.4783, 0.9911], ["Ga", 0.4961, 0.2849, 0.9994], ["Ga", 0.7983, 0.9608, 0.0049], ["Ga", 0.5117, 0.7321, 0.9945], ["Ga", 0.7059, 0.5345, 0.0015], ["Mg", 0.7453, 0.1099, 0.846], ["O", 0.556, 0.4103, 0.9062], ["Mg", 0.5704, 0.8446, 0.9193], ["N", 0.7751, 0.0154, 0.5468], ["O", 0.725, 0.1758, 0.9001], ["Ti", 0.9115, 0.954, 0.5379], ["Mg", 0.7195, 0.3954, 0.7845], ["O", 0.1707, 0.27, 0.5547], ["O", 0.8546, 0.3807, 0.7531], ["O", 0.0283, 0.7391, 0.7204], ["Mg", 0.8879, 0.6759, 0.7075], ["Mg", 0.5012, 0.0017, 0.8593], ["O", 0.7017, 0.6521, 0.4729], ["Mg", 0.811, 0.6416, 0.5162], ["N", 0.4419, 0.8065, 0.639], ["O", 0.4203, 0.2127, 0.8766], ["O", 0.1198, 0.1131, 0.9942], ["O", 0.0845, 0.7011, 0.5616], ["O", 0.0335, 0.2044, 0.7616], ["O", 0.6193, 0.419, 0.6378], ["Mg", 0.2922, 0.3459, 0.7971], ["Mg", 0.9737, 0.9552, 0.8616], ["Mg", 0.1107, 0.5828, 0.9382], ["N", 0.3417, 0.347, 0.4646], ["N", 0.3518, 0.7563, 0.8091], ["O", 0.1044, 0.3223, 0.6842], ["Ti", 0.2815, 0.3637, 0.5688], ["Mg", 0.6891, 0.7602, 0.7369], ["O", 0.5439, 0.46, 0.4951], ["O", 0.8115, 0.9743, 0.8678], ["O", 0.7663, 0.4571, 0.9596], ["O", 0.4213, 0.2567, 0.7895], ["O", 0.2223, 0.5486, 0.697], ["Mg", 0.0077, 0.0937, 0.7189], ["O", 0.2378, 0.5046, 0.5377], ["O", 0.7615, 0.0308, 0.9564], ["O", 0.8899, 0.8593, 0.9804], ["Mg", 0.7456, 0.7377, 0.6469], ["Mg", 0.0781, 0.0219, 0.6257], ["O", 0.2721, 0.4805, 0.8286], ["O", 0.0286, 0.6101, 0.8147], ["Mg", 0.4856, 0.5265, 0.9389], ["Mg", 0.5448, 0.894, 0.6045], ["O", 0.2741, 0.8105, 0.7105], ["Mg", 0.791, 0.4978, 0.7207], ["Mg", 0.974, 0.677, 0.863], ["Mg", 0.7429, 0.3595, 0.6033], ["Mg", 0.0118, 0.7258, 0.7772], ["Mg", 0.0886, 0.5883, 0.5233], ["Ti", 0.636, 0.3603, 0.5316], ["N", 0.7298, 0.4598, 0.5526], ["Mg", 0.1646, 0.6961, 0.6949], ["Mg", 0.9711, 0.8808, 0.7071], ["O", 0.732, 0.1052, 0.7466], ["O", 0.6061, 0.6178, 0.9688], ["Mg", 0.2846, 0.8271, 0.6147], ["Mg", 0.5965, 0.3474, 0.6878], ["Mg", 0.7952, 0.9558, 0.7517], ["Ti", 0.7642, 0.6217, 0.8191], ["N", 0.433, 0.7923, 0.9519], ["Mg", 0.6051, 0.0683, 0.542], ["O", 0.051, 0.055, 0.8314], ["O", 0.3613, 0.8975, 0.567], ["O", 0.5916, 0.097, 0.8268], ["Mg", 0.2184, 0.9571, 0.6919], ["O", 0.061, 0.9894, 0.6815], ["O", 0.339, 0.0087, 0.8679], ["O", 0.0925, 0.4232, 0.7766], ["Mg", 0.5655, 0.493, 0.858], ["O", 0.7603, 0.1102, 0.6359], ["O", 0.9623, 0.9402, 0.592], ["Ti", 0.458, 0.6611, 0.627], ["Mg", 0.2655, 0.848, 0.7663], ["O", 0.9395, 0.5347, 0.5007], ["N", 0.8682, 0.6533, 0.6182], ["O", 0.1422, 0.7448, 0.6391], ["O", 0.4104, 0.5067, 0.7605], ["Mg", 0.8602, 0.399, 0.5182], ["Mg", 0.5954, 0.0519, 0.7699], ["O", 0.6392, 0.6586, 0.7923], ["N", 0.0783, 0.512, 0.6143], ["O", 0.5219, 0.051, 0.5963], ["O", 0.6711, 0.6911, 0.5463], ["N", 0.1425, 0.5977, 0.4665], ["Mg", 0.7198, 0.8435, 0.8551], ["O", 0.9238, 0.5258, 0.6871], ["O", 0.5268, 0.7408, 0.7363], ["O", 0.4512, 0.5921, 0.6753], ["O", 0.6811, 0.5996, 0.8656], ["Mg", 0.5292, 0.7909, 0.7924], ["O", 0.836, 0.74, 0.8376], ["O", 0.271, 0.3779, 0.9016], ["N", 0.9796, 0.0566, 0.5048], ["O", 0.2218, 0.9779, 0.9495], ["O", 0.224, 0.0103, 0.7516], ["Mg", 0.8721, 0.1272, 0.9258], ["Mg", 0.249, 0.4735, 0.4818], ["N", 0.7413, 0.2897, 0.4988], ["N", 0.2914, 0.5734, 0.9445], ["O", 0.1814, 0.1746, 0.9034], ["Mg", 0.071, 0.2024, 0.8192], ["O", 0.8265, 0.2318, 0.8192], ["Ti", 0.1085, 0.3209, 0.739], ["O", 0.4278, 0.58, 0.879], ["N", 0.1263, 0.7375, 0.9617], ["Mg", 0.1908, 0.7894, 0.8427], ["O", 0.4893, 0.5531, 0.5835], ["O", 0.7122, 0.8607, 0.6065], ["Mg", 0.5206, 0.244, 0.8317], ["N", 0.4231, 0.3283, 0.5546], ["Ti", 0.9328, 0.5251, 0.6342], ["Mg", 0.5507, 0.5857, 0.7514], ["Mg", 0.4149, 0.7394, 0.8632], ["O", 0.2436, 0.2783, 0.7461], ["O", 0.8936, 0.3696, 0.6214], ["O", 0.5267, 0.0019, 0.9179], ["Ti", 0.7178, 0.8331, 0.5527], ["Ti", 0.8794, 0.3499, 0.8466], ["Mg", 0.3621, 0.4837, 0.7057], ["Ti", 0.2896, 0.1487, 0.8667], ["Mg", 0.6191, 0.1568, 0.6188], ["O", 0.6585, 0.8955, 0.7765], ["O", 0.7203, 0.8041, 0.914], ["O", 0.4577, 0.0914, 0.7373], ["Ti", 0.8925, 0.4673, 0.9302], ["N", 0.8602, 0.805, 0.5334], ["Mg", 0.3154, 0.1398, 0.7676], ["O", 0.9511, 0.2801, 0.5375], ["Mg", 0.5743, 0.6192, 0.5049], ["N", 0.5815, 0.2188, 0.9595], ["O", 0.895, 0.6036, 0.9111], ["O", 0.8529, 0.6261, 0.7633], ["N", 0.294, 0.376, 0.623], ["O", 0.5746, 0.8963, 0.5404], ["Mg", 0.6828, 0.3325, 0.9252], ["Mg", 0.2142, 0.2371, 0.6457], ["N", 0.9948, 0.0001, 0.9215], ["O", 0.588, 0.3839, 0.8164], ["Mg", 0.501, 0.3723, 0.763], ["Mg", 0.0797, 0.1942, 0.5174], ["Mg", 0.9535, 0.7661, 0.5863], ["Mg", 0.8386, 0.9042, 0.9265], ["Mg", 0.8606, 0.2217, 0.757], ["O", 0.8371, 0.3593, 0.8989], ["O", 0.0335, 0.4426, 0.9423], ["O", 0.1244, 0.8296, 0.7934], ["N", 0.8305, 0.4731, 0.825], ["N", 0.4161, 0.3922, 0.9731], ["Mg", 0.4245, 0.2526, 0.5039], ["O", 0.234, 0.2023, 0.8217], ["Ti", 0.2843, 0.5137, 0.8846], ["Mg", 0.1732, 0.4523, 0.6574], ["Mg", 0.3662, 0.0403, 0.6118], ["Ti", 0.1547, 0.6407, 0.6031], ["Mg", 0.3581, 0.9373, 0.9214], ["Ti", 0.1004, 0.089, 0.9391], ["Ti", 0.2849, 0.7245, 0.9471], ["Mg", 0.6522, 0.5761, 0.5855], ["O", 0.5893, 0.1904, 0.6753], ["O", 0.5455, 0.8427, 0.8591], ["O", 0.952, 0.9767, 0.7529], ["Mg", 0.3301, 0.5984, 0.7949], ["Mg", 0.6145, 0.5574, 0.673], ["O", 0.0348, 0.3404, 0.8532], ["O", 0.436, 0.703, 0.5161], ["Mg", 0.087, 0.981, 0.7842], ["O", 0.4063, 0.9331, 0.4825], ["Mg", 0.7474, 0.1334, 0.6902], ["Mg", 0.9628, 0.2654, 0.6596], ["Mg", 0.8103, 0.9937, 0.6073], ["O", 0.2331, 0.9721, 0.6309], ["O", 0.8929, 0.1883, 0.7005], ["Mg", 0.9451, 0.4993, 0.7786], ["Mg", 0.4701, 0.4022, 0.6067], ["O", 0.9982, 0.2176, 0.9464], ["Mg", 0.1099, 0.4852, 0.8311], ["O", 0.0502, 0.8138, 0.8731], ["O", 0.3079, 0.6643, 0.5979], ["Ti", 0.6333, 0.103, 0.9351], ["Ti", 0.4486, 0.1808, 0.6954], ["Mg", 0.1081, 0.3246, 0.9085], ["Mg", 0.1103, 0.8619, 0.922], ["Mg", 0.3668, 0.5957, 0.5511], ["O", 0.0672, 0.187, 0.6238], ["O", 0.648, 0.2546, 0.5744], ["N", 0.5513, 0.1384, 0.4862], ["O", 0.1415, 0.1698, 0.4647], ["O", 0.8122, 0.8411, 0.707], ["O", 0.4412, 0.3277, 0.7057], ["O", 0.2768, 0.7915, 0.8973], ["Mg", 0.7337, 0.6486, 0.9153], ["Ti", 0.4337, 0.8528, 0.5249], ["O", 0.7289, 0.6435, 0.6965], ["Mg", 0.4206, 0.7622, 0.697], ["O", 0.3459, 0.1429, 0.6597], ["Mg", 0.8425, 0.1668, 0.5222], ["Mg", 0.4278, 0.3161, 0.9197], ["O", 0.143, 0.568, 0.8823], ["O", 0.6131, 0.6631, 0.6296], ["Mg", 0.031, 0.3095, 0.5859], ["N", 0.6328, 0.4479, 0.7314]]}, "definitions": "The barrier for holes is the channel's valence edge less the insulator's, and that for electrons is the insulator's conduction edge less the channel's. By our own rule, the glass's valence edge passes over one filled level for every 20 anions, which in oxides usually puts it 0.2 to 0.7 eV under the highest, and with nitrogen can put it further. Its conduction edge passes over up to as many empty levels that are spread over fewer than ten atoms.", "run_times": ["r²SCAN and HSE06 on the channel's crystal in our DFT code (8 atoms): 64 s on 16 vCPUs (AMD EPYC).", "melt, quench and vibrations of the glass with PET-MAD, 6 runs (126 atoms): 1,205 to 3,466 s each on 4 vCPUs (AMD EPYC, Intel Xeon).", "r²SCAN relaxation of the glass in our DFT code, 6 runs (126 atoms): 212 to 1,013 s each on 16 vCPUs (AMD EPYC, Intel Xeon).", "levels of the glass in our DFT code, once with HSE06 and twice with dielectric-dependent PBE0, 6 runs (126 atoms): 487 to 698 s each on 16 vCPUs (AMD EPYC, Intel Xeon).", "melt and quench of the insulator on the channel with PET-MAD, 10 runs (289 atoms): 868 to 2,065 s each on 16 vCPUs (AMD EPYC, Intel Xeon).", "r²SCAN relaxation of the stack in our DFT code, 10 runs (289 atoms): 389 to 1,651 s each on 16 vCPUs (AMD EPYC, Intel Xeon)."]}